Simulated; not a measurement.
{"formula": "La3Pt7Au2", "space_group": "R-3m", "property": "orbital make-up of the electronic states", "method": {"name": "r²SCAN, with Löwdin's projections of the states", "program": "our DFT code", "known_error": "In our tests on 61 crystals, our DFT code and VASP agreed within 0.05 eV on a centre and 1 point on a share nine times in ten, but another choice of orbitals often changes a share by 10 to 60% of itself, and typically moves a centre by 0.1 eV, or by 0.3 for an early metal's d and 0.7 for a metal's p."}, "notes": ["Our DFT code projects the states on free atoms' orbitals, made orthogonal by Löwdin's method, and our own script averages over energy, so counts and shares are approximate.", "A shell's centre is the mean energy of the middle 80% of its filled states, over all its element's atoms, and its marks are the means around their 10% and 90% points. Its count includes its share of the bonds, so a formally empty shell has one too.", "Energies are from the Fermi level, and states are counted down to −12 eV, or −17 for La 5d. A shell may have gaps between its marks, so its centre is a mean and needn't be a level. Weight in a distant band can pull a mark far out, and the centre too.", "Densities of states are of both spins, and are converged to about 5%, except beside narrow peaks and in dips. Those at the Fermi level are averaged over about 0.1 eV, so beside a steep edge they take in its tail.", "The rest of the states lies in shells that aren't named, such as most elements' outer s, or in no orbital, as between the atoms. Most metals' empty p shells aren't projected on, so their neighbours' counts and shares take in part of that weight.", "The d shell of La is wide enough to take in part of the neighbours' states, so its weight in the filled states and at the Fermi level can be too high.", "The f shell of La is empty in the free atom, so its count is mixed in from other states, and its weight in the filled states and at the Fermi level depends much on the projection.", "These states are calculated without spin–orbit coupling, which would split Au 5d and Pt 5d."], "values": {"filled_shells": {"La 5d": {"electrons_per_atom": 2.1, "centre_eV": -3.38, "lower_mark_eV": -6.2, "upper_mark_eV": -0.5}, "La 4f": {"electrons_per_atom": 0.2, "centre_eV": -2.54, "lower_mark_eV": -5.1, "upper_mark_eV": -0.4}, "Pt 5d": {"electrons_per_atom": 9.0, "centre_eV": -3.32, "lower_mark_eV": -5.5, "upper_mark_eV": -1.3}, "Au 5d": {"electrons_per_atom": 9.6, "centre_eV": -4.85, "lower_mark_eV": -6.3, "upper_mark_eV": -2.6}}, "states_at_the_fermi_level_per_eV_per_atom": 0.56, "mean_states_per_eV_per_atom_in_ranges_from_the_fermi_level": {"−1.5 to 0 eV": 0.58, "−0.3 to 0 eV": 0.61, "0 to 0.3 eV": 0.37, "0 to 1.5 eV": 0.53}, "shares_at_the_fermi_level_percent": {"Pt 5d": 42, "La 5d": 22, "Au 5d": 3, "La 4f": 3, "the rest": 30}, "states_at_the_fermi_level_per_eV_per_atom_of_its_element": {"La 5d": 0.51, "La 4f": 0.062, "Pt 5d": 0.41, "Au 5d": 0.095}}, "structure": {"cell": {"a": 5.522, "c": 26.955}, "sites": [["La", "3a", 0, 0, 0], ["La", "6c", 0, 0, 0.1395], ["Pt", "3b", 0, 0, 0.5], ["Pt", "18h", 0.1651, 0.8349, 0.248], ["Au", "6c", 0, 0, 0.3333]], "relaxed_in": "r²SCAN", "starting_structure": "a calculated one from the Alexandria database"}, "ground_state": {"method": "r²SCAN", "program": "our DFT code", "energy_above_hull_meV_per_atom": 31, "magnetic_order": "none"}, "notes_on_the_results": {"notes": ["Within 1.5 eV of the Fermi level the density of states, per eV and atom and averaged over about 0.1 eV, is highest (1.25) at the lower end of that range. Within 1.5 eV of the Fermi level it is lowest (0.33) at −0.90 eV."]}, "run_times": {"this_property": ["Our DFT code, r²SCAN single point with density of states (12 atoms, 8×8×8 k-mesh, 14×14×14 k-mesh for the density of states): 83 s on 16 vCPUs (Intel Xeon)."]}}